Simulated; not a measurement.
{"material": "amorphous Si₆₉Y₃₁ oxynitride with 20% N", "family": "silicate glasses and oxynitrides", "design": {"base": "Si", "second": "Y", "second_percent": 31, "third": null, "third_percent": 0, "fourth": null, "fourth_percent": 0, "nitrogen": 20}, "nominal_atomic_percent": {"N": 12.53, "O": 50.12, "Si": 25.77, "Y": 11.58}, "method": "One cell of this glass, which learned potentials quenched from the melt and DFT then relaxed. One cell's values scatter about the glass's. Springs kept the hot anions from pairing. So fast a quench leaves more disorder than a real glass has, and the composition may really crystallise or unmix. VASP then calculated the cells in r²SCAN+rVV10 at one k-point, without spin. A cell counts as relaxed if no force is over 0.15 eV/Å. A learned potential proposes how the ions follow a strain or a field, and directions in which it slides are pinned. That can leave one cell's modulus a fifth too high. The moduli are Voigt's averages, an upper bound. Neighbours are counted within 1.32 times the cation's usual distance to its three nearest anions, and their means are over the cations. The mean bond length averages each kind of bond's median. The formation energy is from the elements' crystals and molecules, whose runs had their own cutoff and k-meshes, with no correction. The electrons' responses are plain r²SCAN's. The spectrum is of independent electrons on a finer mesh, with the empty bands raised by HSE06's shift. Tauc's line is fitted where α is 30,000 to 200,000 per cm, and no gap is given where it ends well below the cells' lowest transitions. The index is at 633 nm, from ε∞ in a finite field, with that spectrum's dispersion.", "check_against_measurements": {"summary": "Against measurements on dense films and bulk glasses of oxides and oxynitrides, this method's mean error, and its root-mean-square error in a change, were: density 1% low and 5% (45 cases); Young's modulus 18% low and 21% (29 cases); index 1% high and 3% (34 cases); dielectric constant κ 3% low and 37% (76 cases); Tauc gap 13% low and 23% (31 cases, and 1 with no value). Over amorphous materials of all sorts, they were 1% high and 2% for 50 bond lengths, and 1% high and 13% for 53 coordination numbers. No formation energy or thermal conductivity was compared.", "properties": {"density": {"bar": "met", "least_change_taken_as_resolved": "12%"}, "Young's modulus": {"bar": "missed, with an error in a change of 21% (23% among films), against a bar of 11% and 64% for predicting no change", "least_change_taken_as_resolved": "26%"}, "refractive index": {"bar": "missed, with an error in a change of 4.1% among films, against a bar of 3.5% and 19% for predicting no change", "least_change_taken_as_resolved": "7%"}, "dielectric constant κ": {"bar": "missed, with an error in a change of 37% (45% among films), against a bar of 15% and 90% for predicting no change", "least_change_taken_as_resolved": "57%"}, "Tauc gap": {"bar": "missed, with an error in a change of 23%, against a bar of 9% and 39% for predicting no change", "least_change_taken_as_resolved": "26%"}, "mean bond length": {"bar": "missed, with an error in a change of 2.7% among films, against a bar of 2% and 22% for predicting no change", "least_change_taken_as_resolved": "4%"}, "mean coordination number": {"bar": "missed, with an error in a change of 13% (15% among films), against a bar of 10% and 69% for predicting no change", "least_change_taken_as_resolved": "17%"}}}, "atoms_in_the_cell": {"N": 13, "O": 49, "Si": 26, "Y": 11}, "density_g_per_cm3": 3.485, "youngs_modulus_gpa": 124.641, "mean_coordination": 4.703, "mean_bond_length_angstrom": 1.933, "formation_energy_ev_per_atom": -2.817, "bulk_modulus_gpa": 98.921, "shear_modulus_gpa": 48.311, "failures": [], "structure_from_the_learned_potential": {"cubic_cell_side_angstrom": 10.859, "positions_angstrom": {"N": [[1.899, 2.298, 6.634], [8.641, 4.051, 0.422], [9.25, 0.624, 0.101], [4.617, 1.66, 8.16], [6.604, 6.379, 7.074], [3.004, 2.457, 10.459], [9.515, 0.987, 8.375], [7.147, 2.219, 9.698], [0.647, 3.121, 9.089], [7.817, 7.766, 9.017], [3.375, 5.219, 1.637], [0.502, 10.537, 6.607], [10.436, 7.862, 4.306]], "O": [[8.505, 1.169, 2.706], [5.97, 0.031, 2.083], [10.074, 3.127, 6.803], [5.705, 8.903, 0.289], [7.975, 6.786, 4.344], [1.452, 8.584, 2.684], [6.393, 9.132, 7.076], [1.75, 7.873, 8.752], [5.926, 4.429, 0.144], [2.021, 6.367, 3.897], [3.122, 0.323, 6.092], [4.881, 3.945, 3.503], [1.233, 9.5, 0.229], [10.253, 5.585, 1.962], [7.439, 9.242, 3.941], [6.474, 1.865, 3.993], [10.731, 9.649, 9.098], [10.689, 7.32, 10.577], [9.71, 9.878, 2.407], [1.34, 4.921, 7.245], [3.567, 9.844, 1.601], [7.974, 4.374, 2.985], [4.371, 6.389, 9.941], [0.841, 3.778, 0.667], [9.086, 1.209, 5.527], [4.356, 5.311, 6.155], [2.452, 2.522, 2.656], [8.874, 9.587, 7.144], [4.725, 0.496, 10.676], [2.22, 5.208, 9.978], [2.125, 8.477, 5.388], [8.711, 5.222, 8.568], [1.158, 0.709, 4.258], [5.792, 4.011, 8.001], [4.18, 7.845, 7.316], [8.15, 6.618, 1.303], [0.326, 1.028, 1.758], [7.376, 2.118, 7.148], [10.075, 5.21, 4.836], [5.508, 7.705, 5.022], [9.208, 6.972, 6.661], [4.549, 2.474, 5.65], [0.066, 2.937, 3.506], [6.54, 2.411, 1.421], [7.348, 10.484, 9.146], [6.62, 4.073, 5.471], [5.865, 7.187, 2.668], [2.527, 0.18, 9.049], [2.612, 7.509, 0.598]], "Si": [[2.306, 8.892, 1.342], [7.146, 3.373, 0.148], [6.877, 1.288, 2.529], [6.761, 7.792, 3.882], [3.711, 1.175, 9.59], [8.159, 6.542, 7.864], [6.212, 2.464, 8.272], [7.581, 9.195, 8.196], [8.663, 5.094, 1.755], [5.613, 3.082, 4.62], [9.463, 6.661, 5.073], [5.849, 4.94, 6.667], [10.177, 10.369, 7.74], [0.719, 8.442, 9.855], [3.257, 6.06, 0.211], [8.997, 1.871, 7.001], [9.601, 0.448, 1.686], [1.296, 7.812, 4.211], [5.65, 7.752, 6.658], [0.789, 3.428, 7.411], [1.804, 3.595, 10.246], [1.486, 0.796, 5.852], [8.262, 0.876, 9.655], [3.604, 1.797, 6.745], [5.044, 10.181, 0.912], [1.09, 1.784, 3.027]], "Y": [[0.578, 0.979, 10.153], [6.392, 6.929, 10.821], [9.946, 7.795, 1.856], [4.317, 3.244, 1.43], [9.29, 9.978, 4.681], [3.047, 6.032, 7.967], [1.237, 4.658, 2.672], [9.044, 3.399, 4.493], [10.205, 5.027, 10.071], [2.577, 9.349, 7.289], [4.258, 6.056, 3.713]]}}, "structure_relaxed_by_dft": {"cubic_cell_side_angstrom": 10.841, "positions_angstrom": {"N": [[1.882, 2.293, 6.611], [8.636, 4.03, 0.42], [9.224, 0.625, 0.104], [4.606, 1.639, 8.136], [6.585, 6.372, 7.076], [3.008, 2.476, 10.419], [9.502, 0.993, 8.366], [7.129, 2.222, 9.671], [0.632, 3.138, 9.065], [7.826, 7.752, 9.005], [3.366, 5.2, 1.628], [0.5, 10.505, 6.6], [10.433, 7.85, 4.313]], "O": [[8.511, 1.181, 2.714], [5.99, 0.019, 2.074], [10.054, 3.129, 6.779], [5.709, 8.885, 0.266], [7.975, 6.784, 4.318], [1.466, 8.611, 2.711], [6.376, 9.124, 7.078], [1.748, 7.872, 8.753], [5.917, 4.427, 0.137], [2.019, 6.364, 3.877], [3.111, 0.313, 6.069], [4.872, 3.942, 3.491], [1.243, 9.504, 0.241], [10.233, 5.568, 1.965], [7.439, 9.243, 3.941], [6.468, 1.86, 3.986], [10.709, 9.643, 9.101], [10.666, 7.323, 10.584], [9.697, 9.857, 2.401], [1.346, 4.924, 7.203], [3.587, 9.828, 1.613], [7.941, 4.358, 2.979], [4.348, 6.381, 9.923], [0.832, 3.742, 0.677], [9.08, 1.203, 5.519], [4.345, 5.311, 6.127], [2.468, 2.484, 2.657], [8.857, 9.572, 7.139], [4.717, 0.509, 10.67], [2.178, 5.224, 9.969], [2.141, 8.459, 5.401], [8.686, 5.195, 8.552], [1.138, 0.676, 4.244], [5.757, 3.996, 7.98], [4.173, 7.831, 7.315], [8.13, 6.592, 1.285], [0.333, 1.014, 1.744], [7.361, 2.116, 7.121], [10.058, 5.186, 4.817], [5.508, 7.697, 5.012], [9.196, 6.949, 6.65], [4.541, 2.461, 5.631], [0.064, 2.911, 3.5], [6.543, 2.401, 1.413], [7.326, 10.476, 9.128], [6.615, 4.067, 5.463], [5.858, 7.188, 2.654], [2.515, 0.185, 9.036], [2.599, 7.505, 0.616]], "Si": [[2.311, 8.892, 1.362], [7.137, 3.367, 0.14], [6.881, 1.283, 2.525], [6.755, 7.793, 3.872], [3.705, 1.18, 9.573], [8.148, 6.529, 7.856], [6.193, 2.451, 8.247], [7.57, 9.181, 8.192], [8.645, 5.072, 1.751], [5.603, 3.08, 4.609], [9.456, 6.644, 5.062], [5.836, 4.936, 6.655], [10.161, 10.351, 7.736], [0.719, 8.441, 9.859], [3.233, 6.053, 0.214], [8.984, 1.872, 6.992], [9.588, 0.445, 1.682], [1.305, 7.809, 4.216], [5.641, 7.744, 6.649], [0.781, 3.435, 7.388], [1.792, 3.598, 10.227], [1.471, 0.783, 5.84], [8.24, 0.88, 9.639], [3.589, 1.789, 6.722], [5.055, 10.163, 0.905], [1.093, 1.76, 3.018]], "Y": [[0.573, 0.994, 10.142], [6.379, 6.899, 10.782], [9.903, 7.772, 1.87], [4.305, 3.221, 1.425], [9.297, 9.971, 4.678], [3.036, 6.026, 7.952], [1.229, 4.638, 2.684], [9.018, 3.376, 4.48], [10.183, 5.04, 10.059], [2.589, 9.34, 7.299], [4.254, 6.056, 3.698]]}}, "run_times": ["melt and quench on the learned potential PET-MAD-S 1.6 (with VASP's single points, to correct its pressure), 6 runs (99 to 102 atoms): 5,055 to 5,480 s each on 4 vCPUs (AMD EPYC).", "r²SCAN+rVV10 relaxation in VASP, 6 runs (99 to 102 atoms): 273 to 534 s each on 16 vCPUs (AMD EPYC).", "r²SCAN response to a field in VASP, 4 runs (99 to 102 atoms): 972 to 1,541 s each on 16 vCPUs (AMD EPYC, Intel Xeon).", "r²SCAN+rVV10 force constants in VASP, 4 runs (99 to 102 atoms): 553 to 830 s each on 16 vCPUs (AMD EPYC, Intel Xeon).", "r²SCAN+rVV10 elastic constants in VASP, 6 runs (99 to 102 atoms): 615 to 1,005 s each on 16 vCPUs (AMD EPYC, Intel Xeon).", "HSE06 levels in VASP, 4 runs (99 to 102 atoms): 128 to 395 s each on 16 vCPUs (AMD EPYC, Intel Xeon).", "r²SCAN optical spectrum in VASP, 4 runs (99 to 102 atoms): 450 to 710 s each on 16 vCPUs (AMD EPYC, Intel Xeon)."]}